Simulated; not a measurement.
{"fragment": "HMe-amd", "formula": "C4H10N2", "abbreviations": {"HMe-amd": "N,N'-dimethylacetamidine, C4H10N2"}, "face": "IrSi(011)", "about": "Part of a network of reactions for the thermal atomic layer deposition of IrSi on itself. The slab was cut from the crystal at rev-vdW-DF2's lattice (a = 5.556, b = 3.295, c = 6.265 Å), and is 7.4 Å thick, with its lowest 50% of atoms held and Si outermost. In rev-vdW-DF2 it had the lowest surface energy, by only 1 to 3%, of 38 endings of 9 low-index faces that aren't polar, each in its smallest cell, at chemical potentials midway between those of the film's equilibria with its two neighbouring solids. In rev-vdW-DF2's tests of this slab with Cl, CO and an adatom, a finer k-mesh than the energies' moved an energy of adsorption by up to 0.03 eV (1.6%), and more held layers by 0.07 eV (4.1%), where the percentages are of those energies' mean size.", "method": "Plane-wave PAW DFT. rev-vdW-DF2 made the structures and vibrations, from starts that learned potentials proposed, and r²SCAN+rVV10, optB88-vdW and RPBE are single points on those structures. optB88-vdW is close kin to rev-vdW-DF2, so their agreement shows little, and RPBE has no dispersion, so it binds large fragments too weakly. A star marks what is adsorbed. Each fragment is alone in its cell on a clean face, where a film that grows is crowded and rough. Energies are electronic, with no zero-point energy unless they say so. The slab is Ir48Si48, with its lowest 48 atoms held, in a cell of 1.57 nm² by 25 Å, with a dipole correction. Its k-mesh is 2×2 shifted for structures and 2×2 shifted for energies, which are extrapolated from a Gaussian smearing of 0.2 eV. Each energy had a search for lower electronic states. rev-vdW-DF2's also tested for a magnet, and the other methods have spin only where it found one. Free molecules and solids were relaxed in rev-vdW-DF2 too, in cells and meshes of their own, and each method has one cutoff for them and the slab. Atoms count as bonded within 1.22 times the sum of their covalent radii plus 0.1 Å, and hollows of different stacking aren't told apart. Wavenumbers are with the slab held still, so by the reduced mass the stretch of a bond to one of its atoms is too low, by up to about half where that atom is much the lighter.", "search": "The learned potential PET-MAD relaxed 112 starts, which were made by docking it at random sites. It then tried 96 changes to the lowest. Another learned potential relaxed 144 more starts. DFT relaxed 5 of the proposed structures.", "known_errors": ["Against 9 binding energies of H, O and small molecules on Ru, Rh and Ir, derived from measurements, the mean absolute error was 0.33 eV (29% of the mean size) in rev-vdW-DF2, 0.49 (43%) in r²SCAN+rVV10, 0.33 (29%) in optB88-vdW and 0.29 (25%) in RPBE. In rev-vdW-DF2, all of them were too strong. RPBE's error is mostly that of NH₃ and two alkanes, which it binds too weakly or not at all. In rev-vdW-DF2, 7 differences between them of over 0.2 eV (0.61 on average) were 25% off, and 100% had the right sign. So rev-vdW-DF2 missed our pass mark (0.2 eV and 25%, with differences under 50% off and 85% right in sign). Trends between faces are barely tested. No measured case had a halogen, a precursor or a large ligand, or was on Mo or a compound.", "A random 75 early fragments were searched again, about three times as hard and from another seed. In rev-vdW-DF2 that found a state over 0.1 eV lower (3% of a mean formation energy) in 6 of them, by at most 0.8 eV. The larger ones among them had had about 50 to 65 starts on PET-MAD, where later ones have 112."], "first_starts_that_became_something_else_on_PET-MAD": {"CH3CNCH3* + CH3NH*": 4}, "adsorption_energy_eV": {"reaction": "HMe-amd(g) → HMe-amd*", "rev-vdW-DF2": -2.22, "r²SCAN+rVV10": -2.53, "optB88-vdW": -2.23, "RPBE": -1.15, "range": "1.38 eV, 68% of their mean size (0.31 eV without RPBE)", "signs": "agree"}, "formation_energy_eV": {"reaction": "4 CH4(g) + 2 NH3(g) → HMe-amd* + 6 H2(g)", "rev-vdW-DF2": 2.32, "r²SCAN+rVV10": 2.62, "optB88-vdW": 2.26, "RPBE": 4.17, "range": "1.91 eV, 67% of their mean size (0.36 eV without RPBE)", "signs": "agree"}, "desorption": {"about": "Whole, by detailed balance with an ideal gas, assuming that every collision sticks with no barrier, on 15 sites a nm². It may react sooner. The adsorbate's atoms vibrate harmonically on a rigid slab, with imaginary modes and those under 50 cm⁻¹ raised to that, which understates the entropy of what is loosely bound.", "°C": [200, 300, 400], "rev-vdW-DF2_zero_point_change_on_adsorbing_eV": 0.07, "free_energy_of_adsorption_at_10_Pa_eV": {"rev-vdW-DF2": [-0.82, -0.54, -0.26], "r²SCAN+rVV10": [-1.12, -0.85, -0.57], "optB88-vdW": [-0.82, -0.55, -0.27], "RPBE": [0.25, 0.53, 0.81]}, "log10_rate_constant_per_s": {"rev-vdW-DF2": [-4.8, -0.8, 1.9], "r²SCAN+rVV10": [-8.0, -3.5, -0.4], "optB88-vdW": [-4.8, -0.9, 1.8], "RPBE": [6.6, 8.6, 9.9], "range": [14.6, 12.1, 10.3], "range_without_RPBE": [3.2, 2.7, 2.3]}}, "in_rev-vdW-DF2": {"bonded": "N to 1 Si", "bonds_to_the_slab_Å": {"N5–Si(s)": [1.86]}, "own_bonds_Å": {"C1–N5": 1.47, "N5–C6": 1.33, "C6–C7": 1.5, "C6–N11": 1.33, "N11–C13": 1.45}, "bader_charge_e": -0.07, "bader_charges_e": {"C1": 0.31, "N5": -1.38, "C6": 1.07, "C7": 0.02, "N11": -1.15, "C13": 0.35}, "work_function_eV": {"clean": 4.95, "with_it": 3.67}, "largest_move_of_a_slab_atom_Å": 0.13, "wavenumbers_cm-1": "26 56 66 93 111 134 149 155 180 235 276 308 373 508 539 606 684 816 972 1014 1039 1088 1094 1105 1148 1176 1355 1380 1391 1415 1421 1432 1438 1443 1451 1462 1481 1601 2927 2928 2959 2966 2993 2996 3015 3015 3027 3072", "poses_and_their_eV_above_it_on_the_structures_mesh": [["N to 1 Si", 0.0], ["N to 1 Si (×2); C to 1 Ir", 0.05], ["N to 1 Si (×2); C to 1 Ir", 0.13]], "structure_Å": "C1 0.00 0.00 2.49; H2 0.63 0.85 2.81; H3 0.53 -0.52 1.68; H4 -0.13 -0.71 3.32; N5 -1.30 0.45 1.97; C6 -2.24 0.85 2.84; C7 -1.93 0.97 4.30; H8 -1.91 -0.03 4.76; H9 -2.67 1.58 4.82; H10 -0.94 1.42 4.44; N11 -3.47 1.15 2.41; H12 -3.66 0.99 1.40; C13 -4.59 1.61 3.21; H14 -4.43 2.63 3.59; H15 -4.79 0.93 4.05; H16 -5.47 1.62 2.55; Si(s) -1.46 0.50 0.13"}, "run_times": ["a search for a fragment's poses with the learned potential PET-MAD (112 atoms): 994 s on 16 vCPUs (AMD EPYC).", "relaxations with a learned potential, and not DFT (112 atoms): 19 s on one shared H100.", "rev-vdW-DF2 relaxation of a slab, 6 runs (96 to 112 atoms): 55 to 507 s each on 16 vCPUs (AMD EPYC, Intel Xeon).", "rev-vdW-DF2 single point on a slab, with a search for lower electronic states, 4 runs (96 to 112 atoms): 29 to 703 s each on 16 vCPUs (AMD EPYC, Intel Xeon).", "r²SCAN+rVV10 single point on a slab, with a search for lower electronic states, 2 runs (96 to 112 atoms): 116 to 173 s each on 16 vCPUs (AMD EPYC).", "optB88-vdW single point on a slab, with a search for lower electronic states, 2 runs (96 to 112 atoms): 31 to 44 s each on 16 vCPUs (AMD EPYC).", "RPBE single point on a slab, with a search for lower electronic states, 2 runs (96 to 112 atoms): 21 to 23 s each on 16 vCPUs (AMD EPYC).", "rev-vdW-DF2 force constants of an adsorbate by finite differences in the DFT code, 3 runs (112 atoms): 673 to 921 s each on 16 vCPUs (AMD EPYC, Intel Xeon)."]}